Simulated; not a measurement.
{"material": "amorphous Ge₂₈Se₇₂", "nominal_atomic_percent": {"Ge": 28.0, "Se": 72.0}, "how_its_cells_were_made": "A learned potential (a NEP) cooled 6 melts of about 100 atoms (starting temperature 1200 K) at 0.7 K/ps, under 0.3 GPa, and another, PET-MAD, annealed them. VASP, in r²SCAN+rVV10 without spin, then relaxed each glass's atoms and volume at 0 K. The melts were cooled under a load, which was chosen to bring six trial glasses near their measured densities. So fast a quench leaves more disorder than a real glass has, and the composition may really crystallise or unmix.", "cell": "Number 2 of 6. One cell's values scatter about the glass's.", "atoms_in_the_cell": {"Ge": 28, "Se": 72}, "structure": {"method": "A learned potential's quench, last relaxed in r²SCAN+rVV10 by our DFT code.", "cubic_cell_side_angstrom": 14.609, "positions_angstrom": {"Ge": [[2.76, 2.63, 0.62], [10.21, 3.03, 14.45], [1.78, 7.58, 6.02], [8.06, 8.15, 10.4], [10.44, 9.18, 12.9], [13.93, 11.83, 11.97], [4.98, 5.06, 2.23], [11.83, 5.25, 6.0], [5.84, 10.97, 14.39], [4.66, 9.6, 11.23], [1.78, 14.07, 2.44], [8.48, 2.41, 11.47], [10.77, 14.55, 6.9], [8.79, 14.54, 9.72], [6.84, 13.88, 6.85], [13.92, 8.81, 11.76], [6.51, 3.03, 14.38], [7.52, 11.62, 4.14], [3.63, 1.09, 7.59], [9.22, 10.9, 1.28], [2.75, 4.0, 9.97], [1.98, 7.62, 9.66], [11.73, 3.6, 2.94], [4.6, 6.73, 5.43], [11.13, 12.06, 4.16], [1.72, 13.35, 5.99], [14.6, 11.19, 3.88], [9.59, 6.74, 8.16]], "Se": [[5.94, 11.81, 5.91], [12.97, 1.1, 9.59], [12.48, 10.14, 3.87], [6.63, 5.25, 0.55], [12.11, 1.62, 14.61], [7.99, 5.88, 9.68], [2.68, 5.4, 5.68], [5.03, 8.78, 0.18], [11.98, 1.9, 7.52], [0.08, 10.21, 13.51], [2.22, 2.09, 5.96], [8.64, 2.23, 9.12], [5.65, 1.25, 6.38], [10.59, 4.85, 1.29], [11.94, 1.31, 2.32], [10.48, 11.19, 11.57], [11.98, 7.53, 12.21], [8.29, 8.19, 12.75], [9.39, 11.42, 5.6], [6.83, 13.34, 9.14], [5.13, 7.22, 3.19], [0.54, 7.89, 3.99], [3.82, 6.12, 9.4], [11.49, 5.32, 8.33], [3.24, 13.35, 4.15], [0.49, 11.37, 6.21], [0.8, 13.69, 11.71], [1.33, 1.79, 2.33], [2.77, 4.43, 12.29], [6.26, 5.54, 6.64], [4.1, 2.08, 9.7], [3.8, 8.81, 6.27], [8.35, 1.69, 0.48], [8.93, 6.89, 5.87], [5.37, 3.3, 3.78], [0.37, 7.73, 7.89], [10.24, 12.89, 2.13], [4.98, 12.0, 1.82], [10.62, 13.25, 8.85], [8.04, 11.73, 14.02], [12.27, 13.87, 5.22], [11.82, 12.7, 12.73], [10.15, 3.91, 12.28], [10.91, 9.39, 0.59], [6.34, 3.23, 12.03], [7.81, 9.68, 2.78], [8.69, 0.44, 5.85], [0.52, 14.23, 13.95], [10.58, 3.45, 5.01], [14.09, 4.72, 5.46], [1.62, 2.51, 13.14], [1.56, 9.7, 2.92], [6.24, 9.35, 9.49], [11.15, 7.33, 5.14], [8.8, 0.13, 12.08], [3.04, 13.44, 7.97], [0.66, 3.99, 8.83], [4.83, 7.72, 12.68], [13.66, 3.17, 10.37], [2.82, 4.93, 1.22], [14.2, 13.14, 2.63], [13.68, 4.94, 3.15], [0.69, 6.91, 11.5], [13.68, 10.46, 10.04], [6.79, 13.31, 2.53], [7.18, 4.43, 4.77], [9.89, 8.91, 9.09], [2.56, 13.3, 0.33], [2.67, 9.87, 9.97], [0.36, 0.68, 6.05], [4.8, 11.68, 12.37], [4.87, 1.53, 0.63]]}}, "density": {"method": "The volume that VASP's r²SCAN+rVV10 gave after the learned potential's quench.", "known_error": "It was about 4% under the measured density in 32 chalcogenide glasses and films.", "g_per_cm3": 4.11}, "thermal_conductivity": {"method": "Calculated by the harmonic theory of Allen and Feldman, in r²SCAN+rVV10 without spin, by our plane-wave PAW DFT code. That relaxed the cell's atoms again at its volume, to 0.003 eV/Å, and found its force constants by perturbation theory, at 300 eV and Γ. They were interpolated to 4×4×4 wavevectors, with the long-ranged forces of the Born charges. A mode's diffusivity sums its couplings to the others by the heat flux, and we gave that sum's delta function a Gaussian's standard deviation of 0.4 meV, which is four spacings of the lower half of the modes. The modes have Bose–Einstein statistics, and the structure is frozen at every temperature. Anharmonicity, the long free paths of sound waves, any electrons' heat and a film's interfaces are left out.", "known_error": "It usually reads low, and it failed its check on changes. For about 35 chalcogenide glasses and films at room temperature, it gave a median of about 0.75 of the measured value, and 0.6 to 1.15 for eight in ten. Most bulk selenides read about 0.7, as did Ge₂Sb₂Te₅, the best-measured film, while one laboratory's films and two Te-rich glasses mostly read high. It followed the changes among bulk Ge–Ga–Se glasses, but among like tellurides it did worse than assuming none. Other temperatures are unchecked, and many such glasses soften or crystallise below 600 K.", "at_300_k_w_per_m_k": 0.166, "along_x_y_and_z_at_300_k_w_per_m_k": [0.178, 0.123, 0.198], "by_temperature_w_per_m_k": {"100 K": 0.145, "150 K": 0.156, "200 K": 0.162, "250 K": 0.165, "300 K": 0.166, "400 K": 0.168, "500 K": 0.169, "600 K": 0.17}}, "dielectric_response": {"method": "Perturbation theory in r²SCAN+rVV10 by our DFT code, on one shifted k-point, with the ions' part from the harmonic modes at Γ. One soft mode can dominate that part in a cell.", "known_error": "These weren't checked against measurements, and defect levels in a quenched cell's gap can inflate them. In 99 chalcogenide cells the electronic constant was a median 6% above that of a method in VASP, and the static one 9%.", "electronic_dielectric_constant": 5.97, "static_dielectric_constant": 7.79, "mean_born_charges_e": {"Ge": 2.39, "Se": -0.93}}, "run_times": ["r²SCAN+rVV10 relaxation, perturbation theory with a field and Allen–Feldman sums in our DFT code (100 atoms): 1,268 s on 16 vCPUs (AMD EPYC)."]}